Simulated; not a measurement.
{"formula": "ZrMo2Fe9", "space_group": "R-3m", "property": "magnetocrystalline anisotropy and orbital moments", "method": {"name": "r²SCAN with spin–orbit coupling, in the projected form, by second variation, summed by tetrahedra, without the spins' canting", "program": "dft", "known_error": "On 20 ferromagnetic metals in our tests, given their measured structures and orders, it had the measured easy direction for 16 and the anisotropy constant within a factor of two for 10, but another order can reverse its sign. r²SCAN has no unique form for spins that can tilt. On 60 random magnets with small cells, in the DFT code but with smearing, older PAW data and coarser k-meshes, the spin–orbit part in its multicollinear form, which we trust less, differed from the projected form's by a median of 21%, and had the other sign for 6."}, "notes": ["The anisotropy is for 0 K, and includes the dipolar energy. We haven't tested the orbital moments against measurements.", "An element's sites are numbered as they come in the structure.", "The remaining notes are on the crystal's structure and ground state.", "r²SCAN puts the magnetic metals Cr, Fe and Co too low in energy beside many of their compounds, so one that has been made can seem unstable, most of all where that element is among its competing phases.", "r²SCAN can give a metal moments that are too large, or that the real one lacks, and can choose the wrong order."], "structure": {"cell": {"a": 4.84, "c": 23.6}, "sites": [["Zr", "3a", 0, 0, 0], ["Mo", "6c", 0, 0, 0.1479], ["Fe", "3b", 0, 0, 0.5], ["Fe", "6c", 0, 0, 0.333], ["Fe", "18h", 0.1656, 0.8344, 0.248]], "relaxed_in": "r²SCAN", "starting_structure": "a calculated one from the Alexandria database"}, "values": {"anisotropy_constant_MJ_per_m3": -1.07, "anisotropy_energy_meV_per_magnetic_atom": -0.12, "easy_plane_at_right_angles_to": "c", "direction_is_clear_of_the_k_point_error": true, "field_that_turns_it_out_of_the_plane_T": 1.8, "spin_magnetisation_T": 1.52, "orbital_moments_μB": {"spins along c": {"Zr": -0.019, "Mo": 0.008, "Fe1": 0.055, "Fe2": 0.045, "Fe3": 0.042}, "spins along a": {"Zr": -0.015, "Mo": 0.012, "Fe1": 0.049, "Fe2": 0.044, "Fe3": 0.048}}}, "ground_state": {"method": "r²SCAN", "program": "dft", "energy_above_hull_meV_per_atom": 127, "magnetic_order": "ferromagnetic"}, "notes_on_the_results": {"notes": ["Spin–orbit coupling is added to the collinear state by second variation. In r²SCAN the spin moments within atomic spheres are Zr −0.49, Mo −0.14, Fe1 2.45, Fe2 2.62, Fe3 2.60 μB. The magnetic atoms are taken to be those of Fe1, Fe2 and Fe3.", "The spins lie in the plane at right angles to c. Along c they cost 0.118 meV per magnetic atom more, so K = −1.07 MJ/m³, to within about 0.01 from the k-points and how they are summed.", "In meV per magnetic atom, the energy along a less that along c is made of −0.133 from spin–orbit coupling in second variation with smearing, −0.003 from removing the smearing and +0.018 from the dipolar fields between the atoms (without a sample's shape). Half the change in each element's spin–orbit energy is Zr +0.014, Mo −0.052, Fe −0.095. That splits what two elements cause together equally between them, and would add up to the first part if second order were exact.", "Orbital moments are means over a site's atoms, projected on orthogonalised (Löwdin) atomic orbitals, in second variation, and positive where parallel to the atom's spin.", "As a magnet it has no easy axis, and so no magnetic hardness.", "The dipolar part is summed over the spin density of the run without spin–orbit coupling. It leaves out each atom's field on itself, taking an atom to be all the points that lie nearest to it.", "In its projected form, r²SCAN sees the spin density only along the direction that is being tested, so a tilt of the spins away from that direction has no exchange field. Symmetry lets the spins cant when they lie along some of these directions. The projected form leaves out the energy of that canting, which can exceed the whole anisotropy, and reverse its sign.", "The finest k-mesh has 2,048 points. The directions' energies are summed on it by tetrahedra, which have no smearing but converge more slowly with the k-mesh. The density, the spin and orbital moments and the elements' shares have a Gaussian smearing of 0.1 eV. The PAW data and the cutoff, of 561 eV, are the defaults of the DFT code."]}, "run_times": {"this_property": ["r²SCAN single point (12 atoms, 256 k-points, spin-polarised): 20 s on 4 vCPUs (Intel Xeon).", "NumPy and SciPy, dipolar sum over the spin density: 5 s on 4 vCPUs (Intel Xeon).", "r²SCAN single point with force-theorem magnetic anisotropy, continued from the converged state (12 atoms, 256 k-points, 2,048-point k-mesh for the non-self-consistent bands, spin-polarised): 4.2 min on 4 vCPUs (Intel Xeon).", "Together these used 19 vCPU-minutes."]}}